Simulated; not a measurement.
{"formula": "Lu2GeO5", "space_group": "P2_1/c", "property": "lattice thermal conductivity", "of": {"temperature_K": 600}, "method": {"name": "the phonons' Boltzmann equation with three-phonon, four-phonon and isotope scattering, and wave-like tunnelling between branches, on forces from r²SCAN", "program": "The DFT code, phono3py 4.13 and FourPhonon 1.3, with our own scripts for the force constants", "known_error": "In our test of r²SCAN near 300 K on 7 crystals with such strongly damped phonons, it was typically a factor of 1.4 from the measured value, and mostly too low."}, "notes": ["The crystal is taken as perfectly ordered, and any mixing of its elements on one kind of site, as in a solid solution, would usually lower the conductivity, and greatly if their masses differ widely.", "The conductivity is a mean over directions, for the perfect lattice as it is at 0 K, whether or not that survives to this temperature.", "The force constants were fitted to the forces in 70 randomly displaced supercells, with Born charges found by perturbation theory with r²SCAN.", "The strongest bonds set the cubic forces' share, which says little of a loosely held atom.", "The carriers' medians are weighted by the heat that each mode carries, and that of the free path needn't be the product of the other two. These medians follow whichever modes still carry the heat, so more scattering can raise them.", "Branches are counted from the lowest at each wavevector.", "The phonons' mesh has 175 wavevectors, and a listed mode's share of the heat is that of all its equivalent wavevectors together. The modes nearest Γ also stand for the longer waves that the mesh misses, so their shares, and those of the lowest frequencies, depend on the mesh. The four-phonon rates are sampled at random, so the lifetime and share of a mode that is scattered mostly that way can be far off.", "Tunnelling between branches is in the conductivity, and is left out of the shares of the heat and of the medians.", "An element's sites are numbered in the order in which the structure lists them.", "Wavevectors q are in the reciprocal axes of the conventional cell.", "The remaining notes are on the crystal's structure and ground state.", "The gap in r²SCAN is typically 20 to 30% too narrow, by our tests."], "caution": "Some of these results are doubtful; see the notes after them.", "values": {"conductivity_W_per_m_K": 1.8, "conductivity_by_axis_W_per_m_K": {"a": 1.7, "b": 2.1, "c": 1.7}, "isotopically_pure_conductivity_W_per_m_K": 1.8, "conductivity_in_100_nm_grains_W_per_m_K": 1.5, "conductivity_by_axis_within_one_100_nm_grain_W_per_m_K": {"a": 1.3, "b": 1.8, "c": 1.5}, "frequency_below_which_heat_is_carried_in_100_nm_grains_cm-1": {"50%": 54, "90%": 220}, "percent_of_heat_by_the_lowest_three_branches_in_100_nm_grains": 65, "lattice_thermal_diffusivity_mm2_per_s": 0.61, "isochoric_heat_capacity_MJ_per_m3_K": 2.99, "heat_carriers": {"median_free_path_nm": 18, "median_speed_km_per_s": 2.6, "median_lifetime_ps": 6.4, "percent_of_heat_capacity_that_carries_half_the_heat": 0.39}, "frequency_below_which_heat_is_carried_cm-1": {"50%": 43, "90%": 153}, "percent_of_heat_by_frequency_cm-1": {"0 to 50": 56, "50 to 100": 26, "100 to 150": 8, "150 to 200": 2, "200 to 250": 1, "250 to 300": 1, "300 to 350": 1, "350 to 400": 1, "over 400": 4}, "percent_of_heat_by_branch": {"1": 28, "2": 29, "3": 15, "4": 4, "5": 1, "6": 1, "7 to 96": 22}, "modes_that_carry_the_most_heat": [{"branch": 2, "at": "q = (1/5, 0, 0)", "equivalent_wavevectors": 2, "frequency_cm-1": 23, "speed_km_per_s": 3.0, "lifetime_ps": 36, "percent_of_heat": 4.8}, {"branch": 3, "at": "q = (0, 1/5, 0)", "equivalent_wavevectors": 2, "frequency_cm-1": 57, "speed_km_per_s": 5.1, "lifetime_ps": 7.4, "percent_of_heat": 4.1}, {"branch": 3, "at": "q = (1/5, 0, 0)", "equivalent_wavevectors": 2, "frequency_cm-1": 39, "speed_km_per_s": 5.0, "lifetime_ps": 9.8, "percent_of_heat": 3.6}, {"branch": 1, "at": "q = (1/5, 1/5, 0)", "equivalent_wavevectors": 4, "frequency_cm-1": 31, "speed_km_per_s": 2.6, "lifetime_ps": 16, "percent_of_heat": 3.6}, {"branch": 2, "at": "q = (0, 0, 1/7)", "equivalent_wavevectors": 2, "frequency_cm-1": 21, "speed_km_per_s": 2.9, "lifetime_ps": 30, "percent_of_heat": 3.6}, {"branch": 1, "at": "q = (1/5, 0, 0)", "equivalent_wavevectors": 2, "frequency_cm-1": 13, "speed_km_per_s": 1.6, "lifetime_ps": 92, "percent_of_heat": 3.6}, {"branch": 2, "at": "q = (0, 1/5, 0)", "equivalent_wavevectors": 2, "frequency_cm-1": 30, "speed_km_per_s": 3.0, "lifetime_ps": 18, "percent_of_heat": 3.5}, {"branch": 1, "at": "q = (0, 1/5, 0)", "equivalent_wavevectors": 2, "frequency_cm-1": 29, "speed_km_per_s": 2.8, "lifetime_ps": 18, "percent_of_heat": 3.0}], "heat_capacity_weighted_anharmonic_linewidth_percent_of_frequency": 5.2, "cubic_forces_at_classical_thermal_displacements_percent_of_harmonic": 21, "four_phonon_percent_of_heat_carrying_phonons_scattering": 16, "tunnelling_percent_of_conductivity": 32}, "structure": {"cell": {"a": 9.167, "b": 6.793, "c": 6.652, "beta": 98.05}, "sites": [["Lu", "4e", 0.0324, 0.1193, 0.2262], ["Lu", "4e", 0.3478, 0.1433, 0.9744], ["Ge", "4e", 0.3002, 0.6039, -0.0203], ["O", "4e", 0.1073, 0.648, 0.969], ["O", "4e", 0.1049, 0.1196, 0.9115], ["O", "4e", 0.281, 0.0672, 0.2734], ["O", "4e", 0.3632, 0.0744, 0.6583], ["O", "4e", 0.404, 0.6835, 0.4853]], "relaxed_in": "r²SCAN", "starting_structure": "a calculated one from the Open Quantum Materials Database"}, "ground_state": {"method": "r²SCAN", "program": "dft", "energy_above_hull_meV_per_atom": 13, "magnetic_order": "none"}, "notes_on_the_results": {"notes": ["The conductivity would be 15% higher without four-phonon scattering, and unchanged in the relaxation-time approximation.", "Our own correction for the longest sound waves, which phono3py's mesh samples poorly, gives 14% of the conductivity.", "The grains' walls are taken to scatter every phonon. The conductivity in grains includes 0.58 W/(m K) of tunnelling, which was calculated again with the walls' scattering added to the modes' widths. The values by axis within one grain include tunnelling.", "Tunnelling isn't calculated again for the mean values without four-phonon scattering and with one isotope of each element, but is held at 0.58 W/(m K).", "By the fitted force constants, the lowest optical mode at Γ is 63 cm⁻¹, moving the atoms mostly along c, with 71% of its kinetic energy on Lu (65% on Lu2), 18% on Ge and 11% on O; and the lowest mode of the waves that double the cell, at q = (1/2, 0, 0), is 23 cm⁻¹, moving the atoms mostly along c, with 73% of its kinetic energy on Lu (39% on Lu1 and 34% on Lu2), 13% on Ge and 13% on O. Under 40 cm⁻¹ the fit can be off by tens of cm⁻¹, and can hide a weak instability. A mode can be low because its atoms are heavy, so these shares needn't show which atom is held most loosely.", "At 600 K its phonons are strongly damped. Heat then also shifts their frequencies, which is left out, and can change the value by a third or more.", "A separate calculation of its harmonic spectrum, by frozen waves, found no imaginary mode at its own wavevectors."]}, "run_times": {"this_property": ["Drawing of randomly displaced supercells: 4 s on 4 vCPUs (AMD EPYC).", "r²SCAN single point, 74 runs: from 13 s (160 atoms, 1 k-point) to 80 s (160 atoms, 6 k-points) on 16 vCPUs (AMD EPYC), summing to 37 min.", "r²SCAN DFPT permittivity and Born charges with their ground state (32 atoms, 24 k-points, further k-points of its own for the field's response): 55 s on 16 vCPUs (AMD EPYC).", "phono3py and FourPhonon, phonon Boltzmann transport with three-phonon scattering and randomly sampled four-phonon processes, after a fit of force constants to given forces (32 atoms, 175 three-phonon q-points): 12 min on 16 vCPUs (AMD EPYC).", "Together these used 13 vCPU-hours."]}}